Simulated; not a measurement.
{"formula": "KCuZrS3", "space_group": "Cmcm", "property": "self-trapping of a carrier as a small polaron", "of": {"carrier": "hole"}, "method": {"name": "r²SCAN supercell at one k-point, searched from several distortions in PBEsol, with the carrier's self-interaction avoided by taking its energy from an orbital of the distorted, neutral cell and its forces from a run with a twentieth of it, and corrected for the cell's size", "program": "VASP 6.6.1, with our DFT code for the permittivities, and pydefect 0.10.1 for the correction", "known_error": "In 34 cases in oxides and halides, of which only three were free holes, it agreed with measurement on whether a carrier traps itself."}, "notes": ["A starting distortion around a single atom was calculated for Cu and S, and for no other element.", "Only a few of the crystal's bonds and sites were distorted, so a trap elsewhere isn't ruled out.", "The remaining notes are on the crystal's structure and ground state.", "r²SCAN puts Cu's and Ag's filled d levels too high, so such a compound's gap is typically 0.6 to 1.1 eV too narrow, and can close."], "structure": {"cell": {"a": 3.753, "b": 14.108, "c": 9.807}, "sites": [["K", "4c", 0, 0.2557, 0.25], ["Cu", "4c", 0, 0.5342, 0.25], ["Zr", "4a", 0, 0, 0], ["S", "4c", 0, 0.9368, 0.25], ["S", "8f", 0, 0.379, 0.5544]], "relaxed_in": "r²SCAN", "starting_structure": "a calculated one from the Materials Project"}, "values": {"trapping_energy_eV": 0.0}, "ground_state": {"method": "r²SCAN", "program": "our DFT code", "energy_above_hull_meV_per_atom": 0, "magnetic_order": "none"}, "notes_on_the_results": {"notes": ["The supercell has 60 atoms, and its images lie 9.8 Å apart. In that cell, at one mean-value k-point, away from Γ, VASP relaxed six starting distortions with PBEsol, in which none bound the hole, and then the likeliest that hadn't stayed localised with r²SCAN. In r²SCAN, at that k-point, the undistorted cell's highest filled orbital is 53% on Cu and 44% on S, counting only what lies within spheres about the atoms.", "No self-trapped hole was found. Held on a pair of S that were 3.55 Å apart, it costs 0.9 eV more than a free one in PBEsol. From the likeliest other starting structure it spread too far to count as localised in both functionals, even when the forces that it exerts on the atoms were artificially increased. So the trapping energy is given as 0. A large polaron, wider than the cell, isn't ruled out."]}, "run_times": {"this_property": ["Our DFT code, r²SCAN single point (12 atoms, 48 k-points): 14 s on 4 vCPUs (Intel Xeon Platinum 8375C).", "Our DFT code, r²SCAN DFPT Γ-point phonons, permittivity and Born charges with their ground state (12 atoms, 120 k-points, 675-point k-mesh for the density and further k-points of its own for the field's response): 2.8 min on 16 vCPUs (AMD EPYC).", "pydefect, finite-size charge corrections: 3 s on 4 vCPUs (Intel Xeon)."]}}